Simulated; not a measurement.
{"formula": "Ba2ZnGa3Ge4", "space_group": "P-4m2", "property": "plasma frequency and Fermi velocity", "method": {"name": "r²SCAN", "program": "The DFT code and BoltzTraP2 26.3.1", "known_error": "In our tests on 28 metals, its plasma frequencies missed the measured ones by 13% in the median and were mostly too high, most of all in the magnets Fe and FeSn, at 1.7 and 2.6 times the measured."}, "notes": ["BoltzTraP2 interpolated the bands from 600 irreducible k-points. The sums over the Fermi surface are at 300 K, without spin–orbit coupling. The plasma frequency is Drude's, unscreened. All electrons are taken to have one mean free path λ, which isn't calculated. Correlations that make electrons heavier are left out."], "structure": {"cell": {"a": 4.747, "c": 10.028}, "sites": [["Ba", "2g", 0, 0.5, 0.2488], ["Zn", "1a", 0, 0, 0], ["Ga", "1b", 0.5, 0.5, 0], ["Ga", "2g", 0, 0.5, 0.6195], ["Ge", "1c", 0.5, 0.5, 0.5], ["Ge", "1d", 0, 0, 0.5], ["Ge", "2g", 0, 0.5, 0.876]], "relaxed_in": "r²SCAN", "starting_structure": "a calculated one from the Alexandria database"}, "values": {"plasma_frequency_eV": 4.98, "rms_fermi_velocity_1e5_m_per_s": 9.6, "resistivity_times_mean_free_path_1e-16_ohm_m2": 21.5, "lowest_plasma_frequency_eV": 1.16, "highest_plasma_frequency_eV": 6.04, "resistivity_times_mean_free_path_along_best_axis_1e-16_ohm_m2": 15.0, "resistivity_times_mean_free_path_along_worst_axis_1e-16_ohm_m2": 161}, "ground_state": {"method": "r²SCAN", "program": "dft", "energy_above_hull_meV_per_atom": 57, "magnetic_order": "none"}, "notes_on_the_results": {"notes": ["The plasma frequency is 6.04 eV in the ab plane and 1.16 along c, with a root mean square of 4.98. On their own k-mesh, these sums have 0.23 states per eV and atom at the Fermi level.", "The resistivity times λ is 15.0 × 10⁻¹⁶ Ω m² in the ab plane and 161 along c, with a harmonic mean of 21.5."]}, "run_times": {"this_property": ["r²SCAN single point with band energies (10 atoms, 196 k-points, bands at 42 k-points): 20 s on 4 vCPUs (AMD EPYC).", "r²SCAN single point with band energies, 6 runs (10 atoms, 196 k-points): from 13 s (bands at 105 k-points) to 39 s (bands at 320 k-points) on 16 vCPUs (AMD EPYC), summing to 2.6 min.", "BoltzTraP2, band interpolation and Boltzmann transport, 4 runs (10 atoms): from 5 s (5 bands, 42 irreducible k-points) to 10 s (6 bands, 600 irreducible k-points) on 4 vCPUs (AMD EPYC), summing to 29 s.", "Together these used 44 vCPU-minutes."]}}